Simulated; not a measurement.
{"formula": "CuZn2F6", "space_group": "P4_2/mnm", "property": "refractive index and optical absorption", "method": {"name": "r²SCAN by independent particles, moved to HSE06's gap, without excitons, local fields, phonons or spin–orbit coupling", "program": "dft", "known_error": "We have no test on magnets, and in our tests on 54 other crystals with direct gaps over 1.2 eV, it missed the refractive index measured below the gap by 3% on average."}, "notes": ["The onsets share the error of HSE06's gap. In our tests on 44 magnetic insulators of 3d metals, HSE06 missed the measured gap, mostly an edge of absorption, by 0.7 eV on average, and was usually too wide.", "The remaining notes are on the crystal's structure and ground state.", "r²SCAN can choose the wrong magnetic order, or give one to a crystal that really has none."], "caution": "Some of these results are doubtful; see the notes after them.", "structure": {"cell": {"a": 4.616, "c": 9.605}, "sites": [["Cu", "2a", 0, 0, 0], ["Zn", "4e", 0, 0, 0.3324], ["F", "4f", 0.2939, 0.2939, 0], ["F", "8j", 0.3005, 0.3005, 0.3315]], "relaxed_in": "r²SCAN", "starting_structure": "a calculated one from the Alexandria database"}, "values": {"refractive_index_at_long_wavelengths": 1.51, "electronic_permittivity": 2.27, "refractive_index_at_589_nm": 1.52, "birefringence_at_long_wavelengths": 0.001, "birefringence_at_589_nm": 0.001, "abbe_number": 73, "onset_of_direct_absorption_at_1_per_μm_eV": 5.16, "onset_above_band_gap_eV": 0.73, "onset_of_direct_absorption_at_10_per_μm_eV": 5.98, "direct_absorption_at_589_nm_per_μm": 0, "efficiency_of_an_ideal_solar_cell_0.5_μm_thick_by_direct_absorption_percent": 0.0}, "ground_state": {"method": "r²SCAN", "program": "dft", "energy_above_hull_meV_per_atom": 20, "magnetic_order": "antiferromagnetic"}, "notes_on_the_results": {"notes": ["Every transition is moved up by 3.33 eV, which makes the least direct gap 4.44 eV, as in HSE06. That is also its band gap, to within 0.02 eV.", "The transition across r²SCAN's least direct gap is forbidden or nearly so: its Kane energy 2|p|²/m is under 0.01 eV. No transition at that point up to 3.0 eV higher has a mean Kane energy of 1 eV.", "Direct absorption that is under 1 per μm, but can still matter in a thick piece, begins at the least direct gap of 4.44 eV.", "Some polarisation reaches 1 per μm at 4.45 eV, and each has done so by 4.54 eV. But they don't all reach it at once until 5.39 eV. By axis, it is first reached at 5.18 eV across c and 4.45 eV along c.", "Up to 11 eV, the mean ε₂, smoothed, has peaks of 0.62 at 6.2 eV, 0.58 at 7.1 eV, 0.53 at 8.7 eV and 1.0 at 10.5 eV.", "The shift exceeds the gap that it corrects, so the strength of the absorption near the edge is uncertain. Where that absorption is strong, the index is uncertain too, even at long wavelengths. In a magnet one shift for all transitions is crude, and those within an ion's own shell, which colour many such crystals, are missing.", "The order of its spins splits polarisations that the given structure makes alike, so the spread of the onsets is unsure, and the birefringence may owe something to that order.", "The remaining notes are on the crystal's structure and ground state.", "Without a U, the gap in r²SCAN of a compound with moments on an open d shell can be several times too narrow."]}, "run_times": {"this_property": ["HSE06 single point with band energies (36 atoms, 45 k-points, bands at 10 k-points, spin-polarised): 2.3 min on 32 vCPUs (AMD EPYC).", "r²SCAN single point with independent-particle optics, 2 runs (36 atoms, 96 k-points, spin-polarised): 86 s (1 k-point for the optics, 45 empty bands) and 38 min (95 empty bands) on 16 vCPUs (AMD EPYC).", "Together these used 12 vCPU-hours."]}}